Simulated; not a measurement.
{"formula": "Ag4NiF6", "space_group": "P4/mnc", "property": "electric field gradients and quadrupole couplings", "method": {"name": "r²SCAN+U (U = 2.4 eV on Ni)", "program": "our DFT code", "known_error": "In our tests on 74 crystals, none a known magnet or with a U, 83 quadrupole couplings lay typically 10% from the measured ones, but small ones can be far off, and in four salts with nearly degenerate d orbitals Fe's Mössbauer splittings were mostly 1.6 to 3 times too large."}, "notes": ["The gradients are for atoms at rest. Vzz is the tensor's principal value of largest size. A coupling is the size of eQVzz/h, for the isotope's tabulated quadrupole moment Q (Stone, IAEA, INDC(NDS)-0833, 2021). A site's number counts its element's sites in the structure's order.", "The gradient at Ni is less sure than the known error says. In our repeats of gradients over 0.3 × 10²¹ V/m² that passed our other checks, our DFT code's and VASP's sizes differed by over a quarter at 17 of 48 sites of Ni and 12 of 44 of Ir, against 4% of all others.", "The gradients are those of the magnetic state, whose order, uneven filling of the orbitals or slight distortion can give a site a gradient or an asymmetry that the structure's symmetry forbids. Where it makes a site's atoms differ, the largest is given. An NQR line leaves out the hyperfine field of that order, which would split it.", "The remaining notes are on the crystal's structure and ground state.", "In our tests on five chlorides and bromides, the gap in r²SCAN with a U was up to 1.5 eV too narrow. We have tested no fluoride, whose gap may be several eV too narrow.", "r²SCAN+U can choose the wrong magnetic order, or give one to a crystal that really has none."], "caution": "Some of these results are doubtful; see the notes after them.", "values": {"sites": {"Ag": {"Vzz_1e21_V_per_m2": -4.66, "asymmetry": 0.56}, "Ni": {"Vzz_1e21_V_per_m2": -2.47, "asymmetry": 0.0, "Vzz_axis": "along c (towards a neighbouring F)", "isotope": "61Ni", "quadrupole_coupling_size_MHz": 9.68, "highest_NQR_line_MHz": 4.84}, "F1": {"Vzz_1e21_V_per_m2": 1.16, "asymmetry": 0.0}, "F2": {"Vzz_1e21_V_per_m2": -1.75, "asymmetry": 0.98}}}, "structure": {"cell": {"a": 6.529, "c": 7.132}, "sites": [["Ag", "8g", 0.1515, 0.6515, 0.25], ["Ni", "2a", 0, 0, 0], ["F", "4e", 0, 0, 0.2771], ["F", "8h", 0.1019, 0.2927, 0]], "relaxed_in": "r²SCAN+U (U = 2.4 eV on Ni)", "starting_structure": "a calculated one from the Alexandria database"}, "ground_state": {"method": "r²SCAN+U", "program": "our DFT code", "energy_above_hull_meV_per_atom": 51, "magnetic_order": "ferromagnetic", "kind_of_order_is_decided_in_this_method": false}, "notes_on_the_results": {"notes": ["By Löwdin's projections, Ni's d orbitals hold 8.22 electrons, and dxy + dx²−y² − (dxz + dyz)/2 − dz² is −0.01, with z along the axis of Vzz. These counts move charge from anions to cations, so they compare only between sites with like neighbours, and to about 0.03 electron. A positive imbalance makes Vzz more positive, but uneven p orbitals, which aren't counted, often outweigh it.", "Where the asymmetry is near 1, Vzz's sign and axis say little.", "The remaining notes are on the crystal's structure and ground state.", "The magnetic order is undecided, since the lowest states are too close to rank with confidence."]}, "run_times": {"this_property": ["Our DFT code, r²SCAN+U single point with electric field gradients (22 atoms, 128 k-points, spin-polarised): 29 s on 16 vCPUs (AMD EPYC).", "Our DFT code, r²SCAN+U single point (22 atoms, 128 k-points, spin-polarised): 35 s on 16 vCPUs (AMD EPYC).", "Together these used 17 vCPU-minutes."]}}